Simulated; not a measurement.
{"formula": "Rb2KHgF6", "space_group": "P-1", "property": "Bader charges", "method": {"name": "r²SCAN, with Bader's analysis of the density", "program": "our DFT code", "known_error": "In our tests on over 100 crystals, our DFT code's and VASP's mean charges of an element differed by 0.01 e in the median, and by about 0.3 e at most, in perchlorates, where our DFT code's match a calculation with all the electrons."}, "notes": ["Sites are numbered by element in the order of the structure's list, and are given only where an element's atoms differ by 0.05 e or more.", "A Bader charge is not an oxidation state: in a salt it's usually smaller, and in an alloy it also counts how the atoms share the space.", "Our own script averages the atoms' charges, and gives any maximum of the density on a bond between two like atoms of a non-metal or metalloid to those atoms.", "The values leave out spin–orbit coupling.", "The remaining notes are on the crystal's structure and ground state.", "r²SCAN can choose the wrong magnetic order, or give one to a crystal that really has none."], "caution": "The crystal's structure or ground state is in some doubt; see the notes after the results.", "structure": {"cell": {"a": 6.132, "b": 6.556, "c": 6.391, "alpha": 118.38, "beta": 90.68, "gamma": 117.25}, "sites": [["Rb", "2i", 0.2516, 0.5004, 0.7345], ["K", "1a", 0, 0, 0], ["Hg", "1f", 0.5, 0, 0.5], ["F", "2i", 0.1883, -0.0125, 0.35], ["F", "2i", 0.2574, 0.5172, 0.2911], ["F", "2i", 0.3687, 0.0243, 0.807]], "relaxed_in": "r²SCAN", "starting_structure": "a calculated one from the Alexandria database"}, "values": {"mean_charges_e": {"Rb": 0.91, "K": 0.89, "Hg": 1.59, "F": -0.72}, "charges_of_unlike_sites_e": {"F1": -0.66, "F2": -0.83, "F3": -0.67}, "mean_basin_volumes_Å3": {"Rb": 27.3, "K": 18.6, "Hg": 15.8, "F": 17.2}}, "ground_state": {"method": "r²SCAN", "program": "our DFT code", "energy_above_hull_meV_per_atom": 0, "magnetic_order": "ferromagnetic", "kind_of_order_is_decided_in_this_method": false}, "notes_on_the_results": {"notes": ["The remaining notes are on the crystal's structure and ground state.", "The magnetic order is undecided, since the lowest states are too close to rank with confidence.", "The gap depends on the order: in r²SCAN and on the same k-points, another state, with opposed spins and no net moment, has a gap that is 0.13 eV wider.", "In r²SCAN, a gap as narrow as this crystal's is often half the real one, or less."]}, "run_times": {"this_property": ["Our DFT code, r²SCAN single point with Bader charges (10 atoms, 6×6×6 k-mesh, spin-polarised): 13 s on 16 vCPUs (AMD EPYC)."]}}